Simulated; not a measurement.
{"formula": "Cs2TcBr2Cl4", "space_group": "C2/m", "property": "relaxed structure and formation energy", "method": {"name": "r²SCAN+rVV10", "program": "dft"}, "notes": ["DFT took every step of the relaxation. No distortion of lower symmetry was looked for, except any that an order of spins or orbitals brings, so the crystal may be unstable against one.", "The hull is built from a list of measured and predicted phases of these elements, in the same method. Most of those were relaxed by a learned potential and then loosely by DFT, which in a few left the potential's cell as it was.", "In our tests the cohesive energies of 22 transition metals missed by 0.4 eV per atom on average, and a compound carries its elements' errors in proportion.", "The density takes Tc's mass number as 98.", "The formation energy is relative to bcc Cs, hcp Tc, solid Br₂ and Cl₂ molecules.", "Our list of phases has no other structure of this formula, so none was compared.", "Technetium has no stable isotope, so this crystal is radioactive.", "Its gap is called direct or indirect in the zone of the magnetic cell, which is twice as large as the crystal's primitive cell and folds its bands.", "Without a U, the gap in r²SCAN+rVV10 of a compound with moments on an open d shell can be several times too narrow.", "r²SCAN+rVV10 can choose the wrong magnetic order, or give one to a crystal that really has none."], "caution": "Some of these results are doubtful; see the notes after them.", "values": {"formation_energy_eV_per_atom": -1.621, "energy_above_hull_meV_per_atom": 30, "cohesive_energy_eV_per_atom": 3.45, "band_gap_eV": 2.08, "gap_is_direct": false, "least_direct_gap_eV": 2.09, "density_g_per_cm3": 4.06, "volume_Å3_per_atom": 30.27, "magnetic_order": "antiferromagnetic", "kind_of_order_is_decided_in_this_method": true, "net_moment_μB_per_formula_unit": 0.0, "dimensions_of_bonding": 3, "is_polar": false, "nearest_neighbours_Å": {"Tc–Cl": 2.37, "Tc–Br": 2.52, "Cs–Cl": 3.58}, "neighbours": {"Cs": "8 Cl at 3.58 to 3.78 Å and 4 Br (2 at 3.63, 1 at 3.69 and 1 at 3.76 Å) [CsCl₈Br₄ anticuboctahedron]", "Tc": "4 Cl at 2.37 Å and 2 Br at 2.52 Å [TcCl₄Br₂ octahedron]", "Br": "1 Tc at 2.52 Å and 4 Cs (2 at 3.63, 1 at 3.69 and 1 at 3.76 Å)", "Cl": "1 Tc at 2.37 Å and 4 Cs at 3.58 to 3.78 Å"}, "lowest_mixture_of_other_formulas": [{"formula": "Cs2TcCl6", "space_group": "Fm-3m", "share_of_atoms": 0.667, "formation_energy_eV_per_atom": -1.794, "structure_is_from": "the Materials Project"}, {"formula": "Cs2TcBr6", "space_group": "Fm-3m", "share_of_atoms": 0.333, "formation_energy_eV_per_atom": -1.366, "structure_is_by_analogy": true}], "energy_above_that_mixture_meV_per_atom": 30, "lower_form_from_a_second_start": {"space_group": "I4/mmm", "cell": {"a": 7.404, "c": 10.018}, "sites": [["Cs", "4d", 0, 0.5, 0.25], ["Tc", "2a", 0, 0, 0], ["Br", "4e", 0, 0, 0.2518], ["Cl", "8h", 0.2262, 0.2262, 0]]}}, "structure": {"cell": {"a": 12.462, "b": 7.254, "c": 6.028, "beta": 88.87}, "sites": [["Cs", "4i", 0.3394, 0, 0.7384], ["Tc", "2a", 0, 0, 0], ["Br", "4i", 0.1639, 0, 0.2377], ["Cl", "8j", 0.0799, 0.2333, 0.7772]], "relaxed_in": "r²SCAN+rVV10", "before_relaxation": {"source": "a calculated one from the Alexandria database", "space_group": "C2/m", "cell": {"a": 12.707, "b": 7.629, "c": 7.016, "beta": 103.92}, "sites": [["Cs", "4i", 0.3097, 0, 0.7857], ["Tc", "2a", 0, 0, 0], ["Br", "4i", 0.189, 0, 0.2321], ["Cl", "8j", 0.0556, 0.2211, 0.8069]]}}, "notes_on_the_results": {"notes": ["The crystal's relaxation moved far from the starting structure.", "Started from a learned potential's guess instead, DFT relaxes the crystal into another form, with space group I4/mmm and 30.51 Å³ per atom, which is 29 meV per atom lower, and which the energy above the hull doesn't count. That form is antiferromagnetic, with moments of up to 2.08 μB within atomic spheres.", "Neighbours in that form: Cs has 8 Cl at 3.63 Å and 4 Br at 3.70 Å [CsCl₈Br₄ cuboctahedron]. Tc has 4 Cl at 2.37 Å and 2 Br at 2.52 Å [TcCl₄Br₂ octahedron]. Br has 1 Tc at 2.52 Å and 4 Cs at 3.70 Å. Cl has 1 Tc at 2.37 Å and 4 Cs at 3.63 Å.", "The other values and the later notes are of the crystal, and not of that form."], "on_the_method": {"known_error": "On compounds with a large volume per atom in our tests, it missed measured formation enthalpies by 0.06 eV per atom and volumes by 1.7% on average. Its competing phases and elements may have used any of our builds. Put on one zero, their energies agreed within 0.13 meV per atom in nine of ten, but about one magnetic run in fifty ended in another state."}}, "run_times": {"relaxation_and_ground_state": ["The learned potential PET-MAD, first guess at the structure, which DFT may not use (9 atoms): 14 s on 4 vCPUs (AMD EPYC).", "r²SCAN+rVV10 single point, 13 runs: from 12 s (9 atoms, 32 k-points, light settings) to 28 s (18 atoms, 16 k-points, spin-polarised, light settings) on 4 vCPUs (Intel Xeon), summing to 4.4 min.", "r²SCAN+rVV10 single point, 14 runs (spin-polarised): from 8 s (18 atoms, 24 k-points, light settings) to 17 s (18 atoms, 42 k-points, light settings) on 16 vCPUs (Intel Xeon), summing to 2.7 min.", "r²SCAN+rVV10 relaxation, 9 runs (spin-polarised): from 8 s (9 atoms, 24 k-points, 2 steps) to 22 s (9 atoms, 144 k-points, 2 steps) on 16 vCPUs (Intel Xeon), summing to 2.3 min.", "r²SCAN+rVV10 single point with band energies, 2 runs (18 atoms, 75 k-points, spin-polarised): 41 s (bands at 52 k-points) and 46 s (bands at 47 k-points) on 16 vCPUs (Intel Xeon).", "Together these used 2.0 vCPU-hours."]}}